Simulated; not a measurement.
{"material": "amorphous Ba₀.₉La₀.₁O₁.₀₅ on GaN", "family": "amorphous insulators on GaN and silicon carbide", "design": {"channel": "GaN", "host": "Ba", "guest": "La", "share": 0.1, "nitrogen": 0}, "what": "one cell of amorphous Ba₀.₉La₀.₁O₁.₀₅", "formula": "Ba39La4O45", "method": "Quenched from the melt with the learned potential PET-MAD, which also gave the vibrations, and relaxed with its cell in r²SCAN (our DFT code). The gap with vibrations is from one snapshot, so its difference from the gap at rest is noisy. A gap is at Γ. It passes over one filled level for every 20 anions, and up to as many empty ones that are spread over fewer than ten atoms. Our DFT code is version 0.2.0, and VASP is version 6.6.1, in our patched build r10. PET-MAD gives forces in two ways, as the gradient of its energy and by a quicker direct prediction, which needn't agree with it. This cell was quenched with the gradient, and the glasses in the method's own check against measurements with the direct forces. The optical permittivity is from r²SCAN in VASP.", "check_against_measurements": {"summary": "Barriers for holes were compared with 18 photoemission values from three groups, mostly of simple oxides on GaN. A change of insulator within one group's values was 0.63 eV off, against 1.03 eV for predicting no change, but among the metal oxides alone it was hardly better than predicting no change. Barriers for electrons failed the same check (1.6 eV off, no better than no change), and oxynitrides, the interface's own dipole and the other properties are unchecked.", "properties": {"barrier for holes": {"bar": "missed, with an error in a change of 0.63 eV, where 0.5 was allowed and predicting no change gives 1.03", "least_change_taken_as_resolved": "0.65 eV"}}, "failed": {"barrier for electrons": "an error in a change of 1.63 eV, against a bar of 0.50 and 1.60 for predicting no change"}}, "known_limit": "Against 12 measured cases on GaN and SiC, ten of this method's conduction edges were within about 0.8 eV, as often high as low. MgO's was about 3 eV too low, and that of an oxide of Al and Ti 1.5 eV too high. So a change in the barrier for electrons between insulators was no better than predicting none.", "caveats": ["By our own rule, a cell is partly crystallised if its cations' strongest Bragg peak is over half a perfect crystal's. Glassy ones have 0.15 to 0.4 of it, and some lie between.", "The hybrid's gaps of these glasses can miss those of real films by about 2 eV either way. Silica's is 9.9 eV against a measured 8.9 (Afanas'ev and Stesmans, 2000), and MgO's barriers on GaN are 2.3 eV for holes and 0.1 for electrons, against a measured 1.2 and 2.8 (Supardan and colleagues, 2019)."], "quench_ps": 13.8, "partly_crystallised": false, "density_g_cm3": 5.112, "optical_permittivity_zz": 3.654, "gap_ev": {"r2scan": 2.384, "hse06": 3.262, "dielectric_dependent_pbe0": 4.172, "dielectric_dependent_pbe0_with_vibrations": 4.005}, "cations": {"Ba": {"anions_around": 4.513, "median_bond_angstrom": 2.612}, "La": {"anions_around": 5.25, "median_bond_angstrom": 2.389}}, "largest_force_left_ev_angstrom": 0.062, "structure_from_learned_potential": {"lattice_angstrom": [[12.876, 0.0, 0.0], [0.0, 12.876, 0.0], [0.0, 0.0, 12.876]], "sites_fractional": [["Ba", 0.8521, 0.6802, 0.5839], ["Ba", 0.767, 0.0648, 0.1286], ["Ba", 0.6372, 0.3292, 0.7035], ["O", 0.8595, 0.0826, 0.5485], ["Ba", 0.0063, 0.9445, 0.5135], ["Ba", 0.7872, 0.3387, 0.1415], ["O", 0.5641, 0.5026, 0.8135], ["O", 0.2105, 0.3377, 0.317], ["Ba", 0.7581, 0.9294, 0.3499], ["Ba", 0.1454, 0.9326, 0.7684], ["Ba", 0.4669, 0.3591, 0.9476], ["Ba", 0.6183, 0.664, 0.7073], ["O", 0.9799, 0.0376, 0.8126], ["O", 0.3381, 0.0147, 0.796], ["Ba", 0.8079, 0.1554, 0.8522], ["Ba", 0.017, 0.1659, 0.6711], ["O", 0.4258, 0.5986, 0.3178], ["Ba", 0.0228, 0.4451, 0.3413], ["O", 0.314, 0.2913, 0.5492], ["O", 0.2806, 0.8593, 0.1933], ["O", 0.8609, 0.8266, 0.4685], ["La", 0.3653, 0.1424, 0.6609], ["Ba", 0.6837, 0.4577, 0.4143], ["La", 0.8334, 0.2216, 0.4365], ["O", 0.7262, 0.1282, 0.318], ["Ba", 0.2681, 0.4081, 0.7099], ["Ba", 0.2623, 0.1757, 0.1891], ["O", 0.1903, 0.0773, 0.5999], ["O", 0.1487, 0.0839, 0.3519], ["Ba", 0.3746, 0.4252, 0.3945], ["O", 0.4945, 0.8605, 0.0125], ["Ba", 0.9475, 0.7188, 0.3215], ["Ba", 0.5435, 0.1876, 0.3812], ["O", 0.8274, 0.3599, 0.7971], ["Ba", 0.5572, 0.9862, 0.8682], ["O", 0.1757, 0.0418, 0.0359], ["O", 0.0094, 0.2965, 0.5031], ["Ba", 0.9833, 0.6373, 0.0565], ["O", 0.6189, 0.8221, 0.2658], ["O", 0.0861, 0.6039, 0.2217], ["O", 0.7946, 0.6568, 0.7894], ["O", 0.1335, 0.5433, 0.6678], ["Ba", 0.1496, 0.6924, 0.5432], ["Ba", 0.988, 0.9989, 0.004], ["O", 0.2979, 0.7605, 0.8236], ["O", 0.8413, 0.3755, 0.3304], ["La", 0.17, 0.2265, 0.4559], ["La", 0.7298, 0.5101, 0.9156], ["Ba", 0.5265, 0.7239, 0.4186], ["O", 0.7495, 0.9672, 0.9482], ["Ba", 0.3085, 0.9767, 0.4286], ["Ba", 0.8693, 0.8424, 0.8164], ["O", 0.8701, 0.4806, 0.0333], ["O", 0.0411, 0.8076, 0.6613], ["O", 0.8865, 0.9154, 0.1946], ["O", 0.0263, 0.8118, 0.9308], ["O", 0.6424, 0.3911, 0.0278], ["O", 0.4071, 0.0878, 0.2845], ["Ba", 0.6895, 0.8037, 0.0738], ["Ba", 0.1303, 0.6609, 0.8254], ["O", 0.3439, 0.7877, 0.49], ["O", 0.2856, 0.2944, 0.0332], ["Ba", 0.3957, 0.8553, 0.6743], ["Ba", 0.2884, 0.8834, 0.9905], ["Ba", 0.5462, 0.5273, 0.1666], ["Ba", 0.2545, 0.7014, 0.2902], ["O", 0.3875, 0.2661, 0.7867], ["Ba", 0.4602, 0.6627, 0.9265], ["O", 0.662, 0.6194, 0.527], ["O", 0.9788, 0.5845, 0.4737], ["O", 0.1077, 0.3084, 0.7679], ["Ba", 0.977, 0.4381, 0.6464], ["O", 0.6424, 0.6354, 0.0158], ["Ba", 0.4642, 0.9233, 0.1972], ["O", 0.4674, 0.0502, 0.5465], ["O", 0.5366, 0.3736, 0.312], ["Ba", 0.229, 0.4675, 0.1056], ["O", 0.8769, 0.1882, 0.0374], ["Ba", 0.6608, 0.0243, 0.6063], ["O", 0.1042, 0.5235, 0.9654], ["Ba", 0.9928, 0.3608, 0.932], ["O", 0.0988, 0.8172, 0.3797], ["O", 0.6893, 0.292, 0.5177], ["Ba", 0.1003, 0.9455, 0.2305], ["O", 0.6377, 0.1391, 0.7542], ["O", 0.5868, 0.8658, 0.714], ["Ba", 0.2297, 0.1804, 0.8956], ["O", 0.3987, 0.5299, 0.0436]]}, "structure_after_r2scan": {"lattice_angstrom": [[12.284, -0.781, 0.01], [-0.781, 13.226, 0.369], [0.01, 0.369, 13.319]], "sites_fractional": [["Ba", 0.8844, 0.6673, 0.6191], ["Ba", 0.8574, 0.1017, 0.1533], ["Ba", 0.647, 0.3453, 0.7014], ["O", 0.8571, 0.0556, 0.5209], ["Ba", 0.0193, 0.9238, 0.5043], ["Ba", 0.7761, 0.3683, 0.1292], ["O", 0.5593, 0.4786, 0.8038], ["O", 0.2185, 0.3225, 0.3218], ["Ba", 0.7643, 0.9216, 0.3673], ["Ba", 0.1238, 0.918, 0.7662], ["Ba", 0.4494, 0.3788, 0.9471], ["Ba", 0.5437, 0.6144, 0.6798], ["O", 0.9486, 0.0019, 0.8156], ["O", 0.3332, 0.9875, 0.7927], ["Ba", 0.8258, 0.149, 0.8778], ["Ba", 0.9932, 0.135, 0.6655], ["O", 0.4067, 0.5864, 0.3084], ["Ba", 0.047, 0.4412, 0.3498], ["O", 0.3095, 0.285, 0.563], ["O", 0.2883, 0.8788, 0.1901], ["O", 0.8546, 0.7881, 0.4716], ["La", 0.3459, 0.1355, 0.6712], ["Ba", 0.7273, 0.4529, 0.4268], ["La", 0.8485, 0.2088, 0.4215], ["O", 0.7308, 0.1143, 0.3034], ["Ba", 0.2551, 0.3873, 0.7075], ["Ba", 0.2559, 0.1819, 0.199], ["O", 0.1716, 0.0685, 0.6086], ["O", 0.1382, 0.0664, 0.3619], ["Ba", 0.4121, 0.4231, 0.4113], ["O", 0.4882, 0.8828, 0.017], ["Ba", 0.9389, 0.6953, 0.3361], ["Ba", 0.5627, 0.2002, 0.3626], ["O", 0.8211, 0.4359, 0.7734], ["Ba", 0.5328, 0.0249, 0.878], ["O", 0.1347, 0.0361, 0.0526], ["O", 0.0169, 0.2786, 0.5005], ["Ba", 0.0117, 0.645, 0.0566], ["O", 0.6036, 0.8291, 0.2765], ["O", 0.0888, 0.6019, 0.2301], ["O", 0.7334, 0.6741, 0.7445], ["O", 0.1305, 0.5302, 0.6702], ["Ba", 0.1786, 0.6822, 0.5382], ["Ba", 0.9679, 0.9296, 0.9955], ["O", 0.373, 0.6938, 0.7696], ["O", 0.8638, 0.3567, 0.3116], ["La", 0.1736, 0.2114, 0.4571], ["La", 0.724, 0.5445, 0.8964], ["Ba", 0.5235, 0.702, 0.4147], ["O", 0.7654, 0.0081, 0.0057], ["Ba", 0.3194, 0.9728, 0.4265], ["Ba", 0.756, 0.8408, 0.816], ["O", 0.8659, 0.5126, 0.0092], ["O", 0.0763, 0.7853, 0.6457], ["O", 0.8874, 0.8987, 0.202], ["O", 0.1014, 0.8044, 0.9365], ["O", 0.6265, 0.4381, 0.0286], ["O", 0.4078, 0.0968, 0.2865], ["Ba", 0.6953, 0.8388, 0.0989], ["Ba", 0.1734, 0.6492, 0.8143], ["O", 0.3668, 0.7873, 0.4844], ["O", 0.2625, 0.3009, 0.0438], ["Ba", 0.4127, 0.8613, 0.67], ["Ba", 0.2737, 0.9074, 0.0008], ["Ba", 0.5541, 0.5412, 0.1676], ["Ba", 0.2623, 0.7097, 0.2813], ["O", 0.3451, 0.2441, 0.8033], ["Ba", 0.4742, 0.702, 0.9376], ["O", 0.5675, 0.5278, 0.5161], ["O", 0.9374, 0.5496, 0.4733], ["O", 0.0654, 0.2841, 0.7703], ["Ba", 0.9654, 0.4135, 0.6322], ["O", 0.6863, 0.7069, 0.9677], ["Ba", 0.4839, 0.954, 0.194], ["O", 0.457, 0.0618, 0.5552], ["O", 0.5748, 0.3902, 0.3017], ["Ba", 0.2326, 0.4689, 0.1161], ["O", 0.882, 0.2495, 0.0274], ["Ba", 0.6599, 0.0677, 0.6141], ["O", 0.1254, 0.5376, 0.9695], ["Ba", 0.9775, 0.4004, 0.9085], ["O", 0.1093, 0.8, 0.3878], ["O", 0.72, 0.272, 0.5176], ["Ba", 0.1015, 0.9348, 0.2348], ["O", 0.6573, 0.164, 0.7703], ["O", 0.5963, 0.9155, 0.7459], ["Ba", 0.1761, 0.1906, 0.9177], ["O", 0.4085, 0.5428, 0.0435]]}, "run_times": ["r²SCAN and HSE06 on the channel's crystal in our DFT code (4 atoms): 11 s on 16 vCPUs (Intel Xeon).", "melt and quench of the insulator on the channel with PET-MAD, 10 runs (269 atoms): 839 to 2,371 s each on 16 vCPUs (AMD EPYC).", "r²SCAN relaxation of the stack in our DFT code, 10 runs (359 atoms): 612 to 1,349 s each on 16 vCPUs (AMD EPYC, Intel Xeon).", "melt, quench and vibrations of the glass with PET-MAD, on its energy's gradient, 6 runs (88 atoms): 2,775 to 2,892 s each on 4 vCPUs (AMD EPYC).", "r²SCAN relaxation of the glass in our DFT code, 6 runs (88 atoms): 166 to 619 s each on 16 vCPUs (AMD EPYC).", "levels of the glass in our DFT code, once with HSE06 and twice with dielectric-dependent PBE0, 6 runs (88 atoms): 347 to 526 s each on 16 vCPUs (AMD EPYC, Intel Xeon)."]}